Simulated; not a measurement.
{"formula": "Nb6GeSb", "space_group": "Pm-3", "property": "electric field gradients and quadrupole couplings", "method": {"name": "r²SCAN", "program": "dft", "known_error": "In our tests on 74 crystals, 83 quadrupole couplings of various elements lay typically 10% from the measured ones, and within 25% four times in five, though small ones can be far off."}, "notes": ["The gradients are for atoms at rest. Vzz is the tensor's principal value of largest size. A coupling is the size of eQVzz/h, for the isotope's tabulated quadrupole moment Q (Stone, IAEA, INDC(NDS)-0833, 2021).", "Spin–orbit coupling is left out, which can move the gradients at and beside Sb. In our tests it moved some heavy elements' by next to nothing, and Bi's in Bi₂Se₃ by over half."], "structure": {"cell": {"a": 5.217}, "sites": [["Nb", "6f", 0.2469, 0, 0.5], ["Ge", "1a", 0, 0, 0], ["Sb", "1b", 0.5, 0.5, 0.5]], "relaxed_in": "r²SCAN", "starting_structure": "a calculated one, made by putting other elements into a structure from the Materials Project or the Crystallography Open Database and relaxing it with the learned potential PET-OMat"}, "values": {"sites": {"Nb": {"Vzz_1e21_V_per_m2": 5.2, "asymmetry": 0.28, "Vzz_axis": "along ⟨100⟩ (towards a neighbouring Nb)", "isotope": "93Nb", "quadrupole_coupling_size_MHz": 40.2, "highest_NQR_line_MHz": 6.66}, "Ge": {"Vzz_1e21_V_per_m2": 0.0}, "Sb": {"Vzz_1e21_V_per_m2": 0.0}}}, "ground_state": {"method": "r²SCAN", "program": "dft", "energy_above_hull_meV_per_atom": 40, "magnetic_order": "none"}, "notes_on_the_results": {"notes": ["By Löwdin's projections, Nb's d orbitals hold 4.41 electrons, and dxy + dx²−y² − (dxz + dyz)/2 − dz² is −0.03, with z along the axis of Vzz. These counts move charge from anions to cations, so they compare only between sites with like neighbours, and to about 0.03 electron. A positive imbalance makes Vzz more positive, but uneven p orbitals, which aren't counted, often outweigh it."]}, "run_times": {"this_property": ["r²SCAN single point with electric field gradients (8 atoms, 2,662 k-points): 8 s on 16 vCPUs (AMD EPYC).", "r²SCAN single point with electric field gradients (8 atoms, 1,372 k-points): 16 s on 4 vCPUs (AMD EPYC).", "r²SCAN single point (8 atoms, 686 k-points): 13 s on 4 vCPUs (AMD EPYC).", "Together these used 4.1 vCPU-minutes."]}}